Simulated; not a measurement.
{"subject": "Segregation of Hf to the coincidence interface of Mo(110) with Ti-terminated TiN(111)", "series": ["Guests at the coincidence interface of Mo(110) with Ti-terminated TiN(111), in which the guest changes", "Hf at the interfaces of Mo (bcc), in which the other material or the faces that meet changes"], "method": "Plane-wave PAW r²SCAN, at a cutoff of 510 eV, with no spin–orbit coupling, zero-point energy or entropy. The periodic cell has 175 sites and one guest for every 0.98 nm² of the interface, 7.7 Å from its images. Its size is fixed, and its second interface, whose atoms are held, is 13.5 Å away across the Mo. The learned potential PET-MAD proposed forms at the interface from 43 starts. r²SCAN relaxed 16 of those forms, mostly the likeliest to be lowest. The perfect crystal, in a cell of 128 sites, was searched likewise. The starts had the guest both on sites and in holes, and an atom that it replaces goes to the perfect crystal. A guest beside a vacancy wasn't tried, and a large one may lie lower there. Nor was it tried on the sites of the TiN or inside that, where it may lie lower. Relaxations ran to 0.015 eV/Å, looser than the program's default, on 4 k-points with a Gaussian smearing of 0.25 eV. Each energy is a single point on 24 k-points, at a smearing of 0.15 eV, with a search for lower electronic states, extrapolated to no smearing. In those the program solves a few k-points and interpolates to the rest, which isn't its default, and the search's trials take a coarser mesh. The other cells' meshes are about as dense. The other methods are such single points on r²SCAN's lowest structures, scaled to their own volume of Mo: PBEsol (480 eV, lengths × 0.9932) and RPBE (480 eV, lengths × 1.008). Neighbours are an element's atoms up to 1.25 times as far as its nearest. A segregation energy is a form's energy less that of the guest's lowest form in the perfect crystal, so a negative one means that the interface binds it. Whether the guest would dissolve or precipitate isn't tested.", "known_errors": "In our tests on 6 cases at interfaces, twice the area moved the lowest segregation energy by 0.04 eV on average (8% of the mean size, and at most 0.11 eV), and the change in the work of separation by 0.07 eV on average (8% of the mean size, and at most 0.18 eV). Harder searches on other potentials found a form over 0.05 eV lower, in the bulk or at the interface, in none of 20 random cases, and on the faces in 4 of 20. None of those tests had a compound wire or SiO2. ", "lab_check": "Too few measurements could be compared to pass or fail our segregation energies at interfaces. Against the only one, a loosely measured enthalpy at Al's interface with Al₂O₃, r²SCAN bound the guest too weakly, by 57% of the measured size.", "clean_interface": {"method": "r²SCAN", "surface_cells_of_wire_and_partner": [14, 13], "angle_between_their_shortest_lattice_vectors_deg": 0.8, "wire_strain_percent": 0, "partner_principal_strains_percent": [0.2, -2.7], "wire_thickness_A": 13.5, "partner_thickness_A": 9.7, "wire_atoms_in_a_full_layer": 14, "wire_atoms_added_at_the_interface": 0, "wires_outer_layers": [{"atoms": 14, "spacing_from_the_partners_first_layer_A": 2.35}], "pairs_across_the_interface": {"Mo-N": {"shortest_A": 3.59}, "Mo-Ti": {"shortest_A": 2.71, "within_3.77_A": {"pairs_per_nm2": 51.9, "mean_A": 3.07}}}, "work_of_separation_J_m2": 5.09, "work_of_parting_one_layer_within_the_wire_J_m2": 6.05, "found_by": "learned potentials' searches over translations and the number of the wire's atoms, with the lowest forms relaxed in r²SCAN. The orientation and termination were chosen, and the interface was kept sharp."}, "in_the_perfect_crystal": [{"form": "in place of Mo", "r²SCAN": {"site_without_the_guest": {"neighbours": "14 Mo at a mean 2.91 Å", "Voronoi_volume_A3": 15.6}, "guest_to_neighbours_A": {"Mo": [2.78, 2.78, 2.78, 2.78, 2.78, 2.78, 2.78, 2.78, 3.16, 3.16, 3.16, 3.16, 3.16, 3.16]}, "guest_Voronoi_volume_A3": 16.3, "largest_move_of_the_host_A": 0.05, "guest_Bader_charge_e": 1.18, "guest_Hirshfeld_moment_muB": 0.0}, "PBEsol": {"guest_Hirshfeld_moment_muB": 0.0}, "RPBE": {"guest_Hirshfeld_moment_muB": 0.0}}], "at_the_interface": [{"form": "in place of Mo, 3.4 Å from the plane", "such_places_per_nm2": 1.02, "r²SCAN": {"site_without_the_guest": {"neighbours": "14 Mo at a mean 2.90 Å", "Voronoi_volume_A3": 15.6}, "guest_to_neighbours_A": {"Mo": [2.72, 2.77, 2.78, 2.78, 2.78, 2.78, 2.79, 2.8, 3.14, 3.15, 3.16, 3.16, 3.17, 3.17]}, "guest_Voronoi_volume_A3": 16.3, "largest_move_of_the_host_A": 0.07, "guest_Bader_charge_e": 1.17, "guest_Hirshfeld_moment_muB": 0.0, "segregation_energy_eV": 0.16}, "PBEsol": {"guest_Hirshfeld_moment_muB": 0.0}, "RPBE": {"guest_Hirshfeld_moment_muB": 0.0}}, {"form": "in place of Mo, 3.4 Å from the plane (the tightest site)", "such_places_per_nm2": 1.02, "r²SCAN": {"site_without_the_guest": {"neighbours": "14 Mo at a mean 2.90 Å", "Voronoi_volume_A3": 15.5}, "guest_to_neighbours_A": {"Mo": [2.73, 2.77, 2.77, 2.78, 2.78, 2.78, 2.79, 2.81, 3.12, 3.15, 3.16, 3.16, 3.16, 3.17]}, "guest_Voronoi_volume_A3": 16.3, "largest_move_of_the_host_A": 0.07, "guest_Bader_charge_e": 1.18, "guest_Hirshfeld_moment_muB": 0.0, "segregation_energy_eV": 0.16}}, {"form": "in place of Mo, 3.4 Å from the plane", "such_places_per_nm2": 1.02, "r²SCAN": {"site_without_the_guest": {"neighbours": "14 Mo at a mean 2.91 Å", "Voronoi_volume_A3": 15.6}, "guest_to_neighbours_A": {"Mo": [2.73, 2.78, 2.78, 2.78, 2.78, 2.79, 2.79, 2.79, 3.14, 3.15, 3.16, 3.17, 3.17, 3.17]}, "guest_Voronoi_volume_A3": 16.3, "largest_move_of_the_host_A": 0.07, "guest_Bader_charge_e": 1.17, "guest_Hirshfeld_moment_muB": 0.0, "segregation_energy_eV": 0.17}}, {"form": "in place of Mo, 3.4 Å from the plane", "such_places_per_nm2": 1.02, "r²SCAN": {"site_without_the_guest": {"neighbours": "14 Mo at a mean 2.91 Å", "Voronoi_volume_A3": 15.6}, "guest_to_neighbours_A": {"Mo": [2.73, 2.77, 2.78, 2.78, 2.79, 2.79, 2.79, 2.79, 3.14, 3.16, 3.16, 3.16, 3.17, 3.17]}, "guest_Voronoi_volume_A3": 16.3, "largest_move_of_the_host_A": 0.07, "guest_Bader_charge_e": 1.17, "guest_Hirshfeld_moment_muB": 0.0, "segregation_energy_eV": 0.17}}, {"form": "in place of Mo, 3.4 Å from the plane", "such_places_per_nm2": 1.02, "r²SCAN": {"site_without_the_guest": {"neighbours": "14 Mo at a mean 2.91 Å", "Voronoi_volume_A3": 15.6}, "guest_to_neighbours_A": {"Mo": [2.76, 2.77, 2.77, 2.77, 2.78, 2.78, 2.78, 2.82, 3.15, 3.15, 3.15, 3.16, 3.17, 3.18]}, "guest_Voronoi_volume_A3": 16.3, "largest_move_of_the_host_A": 0.06, "guest_Bader_charge_e": 1.15, "guest_Hirshfeld_moment_muB": 0.0, "segregation_energy_eV": 0.17}}, {"form": "in place of Mo, 3.4 Å from the plane", "such_places_per_nm2": 1.02, "r²SCAN": {"site_without_the_guest": {"neighbours": "14 Mo at a mean 2.91 Å", "Voronoi_volume_A3": 15.6}, "guest_to_neighbours_A": {"Mo": [2.75, 2.77, 2.77, 2.77, 2.78, 2.79, 2.79, 2.8, 3.15, 3.15, 3.16, 3.16, 3.17, 3.17]}, "guest_Voronoi_volume_A3": 16.3, "largest_move_of_the_host_A": 0.07, "guest_Bader_charge_e": 1.16, "guest_Hirshfeld_moment_muB": 0.0, "segregation_energy_eV": 0.17}}, {"form": "in place of Mo, 1.2 Å from the plane (the roomiest site)", "such_places_per_nm2": 1.02, "r²SCAN": {"site_without_the_guest": {"neighbours": "10 Mo at a mean 2.91 Å, 3 Ti at a mean 2.97 Å and 3 N at a mean 3.97 Å", "Voronoi_volume_A3": 16.5}, "guest_to_neighbours_A": {"Mo": [2.78, 2.8, 2.81, 2.82, 2.82, 2.82, 3.16, 3.17, 3.19, 3.19], "Ti": [2.84, 2.87, 3.3], "N": [3.68, 4.11, 4.14]}, "guest_Voronoi_volume_A3": 17.3, "largest_move_of_the_host_A": 0.09, "guest_Bader_charge_e": 0.87, "guest_Hirshfeld_moment_muB": 0.0, "segregation_energy_eV": 0.19}}], "lowest_form": {"segregation_energy_eV": {"r²SCAN": 0.16, "PBEsol": 0.14, "RPBE": 0.16}, "agreement": "The methods agree on the sign. In r²SCAN, PBEsol and RPBE the guest prefers the bulk. They span 0.02 eV, or 12% of the largest."}, "cohesion": {"method": "The cell is parted between its two materials by 13 Å of vacuum, with a dipole correction, and relaxed. The change in the work of separation is the guest's energy on the faces less that in its lowest form at the interface (Rice and Wang's measure), so a positive one strengthens it and a negative one embrittles it. This is ideal brittle parting, with no plasticity, and it matters only as far as the guest gathers there. r²SCAN relaxed 3 of the potential's forms on the faces. The two materials stay joined at the cell's second interface.", "lab_check": "This sort missed its lab check, of the sign of a guest's effect on adhesion. With the guest in the lowest form that counted on either face, r²SCAN (in some cases r²SCAN+rVV10) had the right sign in 12 of 13 cases where it lowers a measured adhesion, and in 6 of 11 where it raises one (3 of 11 before we found values on oxides' faces unsound, and stopped counting them). With the guest kept on the wire's face those were 9 of 13 and 9 of 11. Most of the measurements are loose, and a bare face can be far more reactive than a real one.", "doubts": ["Some of these results are doubtful; see the notes after them."], "with_the_guest_on_the_face_of_the_wire": {"form": "in place of Mo, 0.3 Å beyond the outermost plane of the face of Mo", "r²SCAN": {"site_without_the_guest": {"neighbours": "10 Mo at a mean 2.87 Å"}, "guest_to_neighbours_A": {"Mo": [2.82, 2.82, 2.83, 2.84, 2.89, 2.89, 3.16, 3.16, 3.25, 3.25]}, "largest_move_of_the_host_A": 0.1, "guest_Bader_charge_e": 1.04, "guest_Hirshfeld_moment_muB": 0.0, "change_in_work_function_eV": -0.04, "segregation_energy_eV": -0.72}, "PBEsol": {"guest_Hirshfeld_moment_muB": 0.0}, "RPBE": {"guest_Hirshfeld_moment_muB": 0.0}, "change_in_work_of_separation_eV_per_guest": {"r²SCAN": -0.88, "PBEsol": -0.87, "RPBE": -0.84}, "at_this_coverage": {"r²SCAN": {"J_m2": -0.14, "percent_of_the_clean_work": -2.8}}, "agreement": "The methods agree on the sign. In r²SCAN, PBEsol and RPBE it lowers the work of separation of the interface. They span 0.04 eV, or 5% of the largest."}, "with_the_guest_on_the_face_of_the_other_material": {"form": "added, 2.1 Å beyond the outermost plane of the face of TiN", "r²SCAN": {"guest_to_neighbours_A": {"Ti": [2.72, 2.73, 2.74], "N": [3.68, 3.72, 3.73]}, "largest_move_of_the_host_A": 0.06, "guest_Bader_charge_e": -0.29, "guest_Hirshfeld_moment_muB": 1.19, "change_in_work_function_eV": -0.79, "segregation_energy_eV": 1.55}, "PBEsol": {"guest_Hirshfeld_moment_muB": 0.78}, "RPBE": {"guest_Hirshfeld_moment_muB": 0.99}, "change_in_work_of_separation_eV_per_guest": {"r²SCAN": 1.39, "PBEsol": 1.58, "RPBE": 1.31}, "at_this_coverage": {"r²SCAN": {"J_m2": 0.23, "percent_of_the_clean_work": 4.5}}, "agreement": "The methods agree on the sign. In r²SCAN, PBEsol and RPBE it raises the work of this parting, which isn't the easiest. They span 0.27 eV, or 17% of the largest."}, "notes_on_the_results": {"doubts": ["In r²SCAN, PBEsol and RPBE, on the faces, the cell without the guest is magnetic, and the guest can change its moments."]}}, "structure": {"about": "The lowest form at the interface, relaxed in r²SCAN, in Å, from the guest outwards. The interface is normal to z.", "cell": [[7.276, 2.573, 0.0], [-1.819, 12.863, 0.0], [1.408, 1.398, 23.122]], "atoms": "Hf 0.00 0.00 0.00; Mo -0.85 -1.28 2.25; Mo 0.92 1.31 -2.27; Mo 2.78 0.00 -0.02; Mo -2.78 0.01 0.01; Mo -0.95 2.61 0.01; Mo 0.93 -2.62 -0.04; Mo -0.94 -1.31 -2.28; Mo 0.96 1.32 2.26; Mo 1.87 -1.25 2.19; Mo 1.82 2.58 0.01; Mo -1.81 1.29 2.24; Mo -1.83 -2.58 -0.03; Mo -1.84 1.29 -2.23; Mo 1.81 -1.29 -2.26; Mo -0.03 -3.86 2.19; Mo -0.06 3.84 2.22; Mo 3.63 -2.58 -0.05; Mo -0.02 3.86 -2.23; Mo -3.65 -1.29 -2.24; Mo -0.02 -3.87 -2.26; Mo -3.66 2.57 0.01; Mo -0.02 0.00 -4.48; Mo 3.70 1.31 2.23; Ti 0.26 0.05 4.56; Mo -2.72 -3.85 2.18; Mo 2.67 -3.87 2.22; Mo 2.70 3.86 2.23; Mo 0.89 5.15 0.00; Mo 2.71 3.87 -2.23; Mo -0.93 2.57 -4.47; Mo -0.94 -5.15 -0.05; Mo 2.72 -3.87 -2.26; Mo -2.81 3.83 2.22; Mo -2.75 3.86 -2.24; Mo 2.71 -0.01 -4.49; Mo -2.75 0.00 -4.48; Mo -2.75 -3.87 -2.26; Mo 0.90 -2.58 -4.50; Ti -2.65 0.06 4.55; Ti -1.17 -2.53 4.56; Ti -1.16 2.64 4.55; Mo 1.79 -5.15 -0.04; Mo 1.80 2.57 -4.46; Mo -1.85 5.14 -0.01; Mo -1.83 -2.57 -4.48; Ti 1.79 -2.54 4.57; Ti 1.74 2.63 4.55; Ti 3.17 0.05 4.56; N -1.17 -0.81 5.75; N 0.27 1.78 5.75; N 1.76 -0.81 5.75; Mo -3.65 2.57 -4.46; Mo 3.63 -2.58 -4.49; N -2.65 1.78 5.74; N 0.37 -3.37 5.75; N 3.19 1.77 5.75; Mo -0.99 6.40 2.20; Mo 4.51 -5.15 -0.02; Ti 0.48 -5.09 4.58; Mo 0.89 5.14 -4.46; Mo 0.88 1.28 -6.69; Mo 0.90 -6.44 -2.24; Mo -0.92 -5.15 -4.49; Mo -0.93 -1.29 -6.71; Ti 0.28 5.21 4.55; Mo 1.73 6.39 2.20; Mo 1.80 6.43 -2.24; Mo -1.85 1.28 -6.68; Mo -1.84 5.14 -4.47; Mo 1.81 -5.15 -4.48; Mo -1.83 -6.44 -2.25; Mo 1.80 -1.29 -6.72; Mo -1.89 -6.46 2.21; Ti -1.20 0.92 6.95; Ti 0.32 -1.66 6.95; N -2.58 -3.38 5.75; Ti 1.73 0.92 6.95; Ti -2.51 -5.10 4.58; N -1.22 4.37 5.73; N 1.70 4.36 5.74; Ti -2.67 5.21 4.56; N 3.32 -3.37 5.75; Ti -2.62 -1.66 6.95; Ti 3.20 5.21 4.55; Ti 3.46 -5.08 4.57; Mo -0.02 3.85 -6.66; Mo -0.01 -3.85 -6.72; Mo -3.66 -1.29 -6.70; Ti 0.22 3.50 6.95; Ti 3.26 -1.66 6.95; Mo 2.70 3.86 -6.68; Mo -2.73 3.86 -6.67; Ti -1.06 -4.23 6.95; Mo 2.73 -3.86 -6.72; N 0.30 0.06 8.21; Mo -2.74 -3.86 -6.73; Ti -2.71 3.50 6.95; N -0.99 -5.93 5.74; Ti 1.89 -4.22 6.96; Ti 3.15 3.50 6.95; N -2.63 0.06 8.21; N -1.12 -2.52 8.22; N -1.21 2.63 8.20; N 1.82 -2.52 8.22; N 1.72 2.63 8.20; N 3.23 0.06 8.21; Mo -0.10 -0.03 -8.92; N 0.16 6.94 5.73; Mo -0.94 2.55 -8.88; Mo 2.65 -0.02 -8.93; Ti -1.31 6.08 6.95; Mo 0.92 -6.43 -6.70; Mo -2.82 -0.04 -8.90; Mo -2.74 -7.72 -4.48; Mo 0.90 -2.57 -8.94; Ti 1.63 6.08 6.95; Mo 1.75 2.53 -8.88; Mo 1.82 6.43 -6.68; Ti 4.84 -4.22 6.96; Mo -1.81 -6.43 -6.71; Mo -1.86 -2.58 -8.94; N 3.11 6.94 5.73; Ti -1.13 -0.80 9.47; Ti 0.29 1.78 9.47; N 0.43 -5.09 8.21; Ti 1.80 -0.81 9.47; N 0.18 5.20 8.20; Mo -3.62 2.56 -8.91; N -2.52 -5.09 8.22; Ti -2.65 1.78 9.47; Ti 0.38 -3.39 9.47; N -2.76 5.20 8.20; Ti 3.22 1.77 9.47; N 3.13 5.20 8.20; N 3.38 -5.09 8.21; Mo -0.86 -5.11 -8.92; Mo 0.95 5.15 -8.92; Ti -2.55 -3.39 9.47; Mo 1.87 -5.11 -8.91; Mo -1.77 5.17 -8.92; Ti -1.27 4.34 9.46; Ti 1.68 4.35 9.46; Ti 3.31 -3.39 9.46; N -1.16 0.92 10.66; N 0.32 -1.67 10.67; N 1.76 0.92 10.66; Mo -3.61 -5.12 -8.93; N -2.59 -1.66 10.67; N 0.25 3.49 10.67; Ti -1.02 -5.96 9.46; N 3.24 -1.67 10.67; Ti 0.37 1.25 -11.27; Ti -1.08 -1.34 -11.26; Ti 1.81 -1.34 -11.25; N -2.70 3.49 10.67; N -1.11 -4.25 10.68; Ti -2.58 1.25 -11.28; N 1.83 -4.25 10.68; N 3.19 3.50 10.66; Ti 0.10 6.90 9.46; Ti 0.34 -3.92 -11.25; Ti -1.25 3.82 -11.29; Ti -3.99 -1.33 -11.26; Ti 1.73 3.83 -11.28; Mo -2.68 -7.68 -8.91; Ti 3.05 6.91 9.46; Ti -2.57 -3.92 -11.25; N -1.36 6.04 10.68; Ti 3.26 -3.92 -11.26; N 1.61 6.05 10.67; N 4.78 -4.25 10.68; Ti -4.23 3.81 -11.28; Ti -1.08 -6.49 -11.27; Ti 1.89 -6.49 -11.28"}, "run_times": ["relaxations with the learned potential PET-MAD, which propose the guest's sites, 3 runs (128 to 175 atoms): 145 to 219 s each on 16 vCPUs (AMD EPYC, Intel Xeon).", "r²SCAN relaxation, 22 runs (128 to 175 atoms): 151 to 1,557 s each on 8 vCPUs (AMD EPYC, Intel Xeon).", "r²SCAN single point, with a search for lower electronic states, in the DFT code, 3 runs (128 to 175 atoms): 35 to 68 s each on one H200.", "r²SCAN single point, with a search for lower electronic states, in the DFT code, 8 runs (128 to 175 atoms): 798 to 3,003 s each on 16 vCPUs (AMD EPYC, AMD EPYC 9755, Intel Xeon).", "PBEsol stresses of the perfect crystal, for its lattice, in the DFT code (1 atoms): 5 s on 16 vCPUs (AMD EPYC).", "PBEsol single point, with a search for lower electronic states, in the DFT code, 7 runs (128 to 176 atoms): 28 to 83 s each on one H100.", "PBEsol single point, with a search for lower electronic states, in the DFT code (128 atoms): 269 s on 16 vCPUs (AMD EPYC).", "RPBE stresses of the perfect crystal, for its lattice, in the DFT code (1 atoms): 4 s on 16 vCPUs (AMD EPYC).", "RPBE single point, with a search for lower electronic states, in the DFT code, 6 runs (128 to 176 atoms): 26 to 100 s each on one H100.", "RPBE single point, with a search for lower electronic states, in the DFT code (128 atoms): 164 s on 16 vCPUs (AMD EPYC).", "r²SCAN relaxation (175 atoms): 43 s on one H200.", "r²SCAN relaxation, 5 runs (175 to 176 atoms): 32 to 52 s each on one H100.", "r²SCAN single point, with a search for lower electronic states, in the DFT code, 4 runs (175 to 176 atoms): 61 to 371 s each on one H100.", "RPBE single point, with a search for lower electronic states, in the DFT code (175 atoms): 37 s on one H200."]}